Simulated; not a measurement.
{"formula": "V5W2Mo", "space_group": "I4/mmm", "property": "magnetic ground state among collinear orders", "method": {"name": "r²SCAN", "program": "dft", "known_error": "On metals of V to Ni other than oxides and halides in our tests, it told rightly whether a magnet has a net moment or is an antiferromagnet in 82 of 96, made strong magnets' net moments 14% too large on average, and gave moments to 13 of 22 that have no magnetic order. Its competing phases and elements may have used any of our builds. Put on one zero, their energies agreed within 0.13 meV per atom in nine of ten, but about one magnetic run in fifty ended in another state."}, "notes": ["The moments are spins alone, and a site's is that within a sphere whose radius is about 0.4 of its atom's shortest bond.", "A label such as V1 counts that element's sites, in the structure's order.", "The values with spin–orbit coupling rest on a further run, with no atom moved and the spins started along c. All the others leave it out.", "Plain r²SCAN's moments in the antiferromagnetic metals that we tested were about right where the measured ones are large, but 1 to 2 μB too high where those are about 2 μB or less. Plain r²SCAN also gives moments, small or large, to many metals that have no magnetic order."], "caution": "Some of these results are doubtful; see the notes after them.", "structure": {"cell": {"a": 4.311, "c": 12.164}, "sites": [["V", "2a", 0, 0, 0], ["V", "8g", 0, 0.5, 0.1236], ["W", "4e", 0, 0, 0.2469], ["Mo", "2b", 0, 0, 0.5]], "relaxed_in": "r²SCAN", "starting_structure": "a calculated one from the Alexandria database"}, "values": {"magnetic_order": "antiferromagnetic", "kind_of_order_is_decided_in_this_method": false, "net_moment_μB_per_formula_unit": 0.0, "site_moments_μB": {"V1": [0.53, -0.53], "V2": [0.07, -0.07]}, "with_spin_orbit": {"sizes_of_spin_moments_μB": {"V": {"from": 0.07, "to": 0.62}}}, "without_it_on_the_same_k_points": {"sizes_of_spin_moments_μB": {"V": {"from": 0.07, "to": 0.57}}}, "list_of_orders": [{"order": "parallel spins", "energy_meV_per_magnetic_atom": 0}, {"order": "the ground state's order (spins opposed in half of the V1–V1 pairs at 4.31 Å)", "energy_meV_per_magnetic_atom": 19.5}]}, "ground_state": {"method": "r²SCAN", "program": "dft", "energy_above_hull_meV_per_atom": 10}, "notes_on_the_results": {"notes": ["By their coarse meshes of k-points, the list's energies can be several meV off.", "The magnetic order is undecided, since the lowest states are too close to rank with confidence. The values are for one of them. Spins are opposed in half of the V1–V1 pairs at 4.31 Å and in all at 6.10 Å. The spins form alternating (101) layers, 4.1 Å apart.", "This is the lowest state found from 12 collinear starts. The list's distances and energies, per magnetic atom, are from rougher runs with fewer k-points, on the structure relaxed from parallel spins. With the two compared states relaxed and with the full k-points, this state lies 3.4 meV per magnetic atom below parallel spins. The atoms that count as magnetic here are 1/5 of the V.", "In its magnetic order, a distortion strains the crystal by up to 0.3%, which is averaged out in the structure that is given."]}}